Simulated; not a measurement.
{"series": "ZrO2 with 1 X on cation sites and 2 uncompensated anion vacancies, in a cell of 32 formula units, stress-free", "what_changes": "the element X", "about": "These values are gathered from the members' own records, and the series may have further members that aren't given here. A pair of members is compared in the methods that have both. The methods disagree on it if two put it in opposite orders, each by more than any stated margin, and it's otherwise too close to tell if one is within that margin. Signs are counted likewise. A percentage is null where the mean size is within the margin. Agreement between methods doesn't show that they're right.", "quantities": [{"quantity": "the monoclinic (P2₁/c) phase's energy over the polar phase's, in meV per formula unit", "methods_and_checks": ["DFT, from structures that the learned potential PET-MAD proposed. Each semilocal functional has its own relaxations, and any other method is a single point on those of r²SCAN+rVV10. The nearest checks against measurements follow, for r²SCAN+rVV10. The tetragonal phase's energy over the monoclinic's at 0 K, against the heats of that change in hot HfO2 and ZrO2: 28% too high on 2 values (mark 30%); the change is 98% off. This missed our marks. Whether the dopants with which one lab found a high remanent polarisation (Y, La, Sr, Ba, Nd, Sm and Er) favour polar over monoclinic HfO2, at 6.25%, more than those with a low one (Al, Ga, In, Mg, Co and Ni): 42 of 42 pairs go the right way. This met our marks. The order within either group wasn't tested. Which way HfO2's phases move with more Y, Sr, Ba, Mg or Ce, against experiment: 5 of 6 go the right way. This met our marks. The wrong one is Mg's."], "members": [{"member": "Si", "r²SCAN+rVV10": -29.6, "r²SCAN": -47.6, "PBEsol": -46.3, "LDA": -31.5, "HSE06": -59.6}, {"member": "Ge", "r²SCAN+rVV10": -24.8, "r²SCAN": -40.0, "PBEsol": -40.6, "LDA": -30.3, "HSE06": -52.1}, {"member": "Sn", "r²SCAN+rVV10": -36.3, "r²SCAN": -51.7, "PBEsol": -52.6, "LDA": -40.9, "HSE06": -65.3}], "agreement": {"margin": 2.0, "all methods": {"on_each_member's_sign": {"agree": 3, "disagree": 0}, "on_each_pair's_order": {"agree": 2, "disagree": 0, "too_close_to_tell": 1}}, "r²SCAN against r²SCAN+rVV10": {"on_each_member's_sign": {"agree": 3, "disagree": 0}, "on_each_pair's_order": {"agree": 3, "disagree": 0}, "mean_difference": -16.2, "mean_absolute_difference_as_percent_of_the_mean_size": 53.6, "mean_absolute_difference_in_changes_between_members_as_percent_of_their_mean_size": 24.3}, "PBEsol against r²SCAN+rVV10": {"on_each_member's_sign": {"agree": 3, "disagree": 0}, "on_each_pair's_order": {"agree": 3, "disagree": 0}, "mean_difference": -16.3, "mean_absolute_difference_as_percent_of_the_mean_size": 53.8, "mean_absolute_difference_in_changes_between_members_as_percent_of_their_mean_size": 7.8}, "LDA against r²SCAN+rVV10": {"on_each_member's_sign": {"agree": 3, "disagree": 0}, "on_each_pair's_order": {"agree": 2, "disagree": 0, "too_close_to_tell": 1}, "mean_difference": -4.0, "mean_absolute_difference_as_percent_of_the_mean_size": 13.2, "mean_absolute_difference_in_changes_between_members_as_percent_of_their_mean_size": 31.3}, "HSE06 against r²SCAN+rVV10": {"on_each_member's_sign": {"agree": 3, "disagree": 0}, "on_each_pair's_order": {"agree": 3, "disagree": 0}, "mean_difference": -28.8, "mean_absolute_difference_as_percent_of_the_mean_size": 95.1, "mean_absolute_difference_in_changes_between_members_as_percent_of_their_mean_size": 23.5}}}, {"quantity": "the tetragonal (P4₂/nmc) phase's energy over the polar phase's, in meV per formula unit", "methods_and_checks": ["DFT, from structures that the learned potential PET-MAD proposed. Each semilocal functional has its own relaxations, and any other method is a single point on those of r²SCAN+rVV10. The nearest checks against measurements follow, for r²SCAN+rVV10. The tetragonal phase's energy over the monoclinic's at 0 K, against the heats of that change in hot HfO2 and ZrO2: 28% too high on 2 values (mark 30%); the change is 98% off. This missed our marks. Whether the dopants with which one lab found a high remanent polarisation (Y, La, Sr, Ba, Nd, Sm and Er) favour polar over monoclinic HfO2, at 6.25%, more than those with a low one (Al, Ga, In, Mg, Co and Ni): 42 of 42 pairs go the right way. This met our marks. The order within either group wasn't tested. Which way HfO2's phases move with more Y, Sr, Ba, Mg or Ce, against experiment: 5 of 6 go the right way. This met our marks. The wrong one is Mg's."], "members": [{"member": "Si", "r²SCAN+rVV10": -12.0, "r²SCAN": -8.3, "PBEsol": -5.9, "LDA": -22.2, "HSE06": -7.6}, {"member": "Ge", "r²SCAN+rVV10": 4.5, "r²SCAN": 10.2, "PBEsol": 4.7, "LDA": -14.1, "HSE06": 12.1}, {"member": "Sn", "r²SCAN+rVV10": 3.0, "r²SCAN": 7.0, "PBEsol": 4.5, "LDA": -11.9, "HSE06": 8.1}], "agreement": {"margin": 2.0, "all methods": {"on_each_member's_sign": {"agree": 1, "disagree": 2}, "on_each_pair's_order": {"agree": 2, "disagree": 1}}, "r²SCAN against r²SCAN+rVV10": {"on_each_member's_sign": {"agree": 3, "disagree": 0}, "on_each_pair's_order": {"agree": 2, "disagree": 0, "too_close_to_tell": 1}, "mean_difference": 4.47, "mean_absolute_difference_as_percent_of_the_mean_size": 68.7, "mean_absolute_difference_in_changes_between_members_as_percent_of_their_mean_size": 12.1}, "PBEsol against r²SCAN+rVV10": {"on_each_member's_sign": {"agree": 3, "disagree": 0}, "on_each_pair's_order": {"agree": 2, "disagree": 0, "too_close_to_tell": 1}, "mean_difference": 2.6, "mean_absolute_difference_as_percent_of_the_mean_size": 40.0, "mean_absolute_difference_in_changes_between_members_as_percent_of_their_mean_size": 35.8}, "LDA against r²SCAN+rVV10": {"on_each_member's_sign": {"agree": 1, "disagree": 2}, "on_each_pair's_order": {"agree": 2, "disagree": 0, "too_close_to_tell": 1}, "mean_difference": -14.6, "mean_absolute_difference_as_percent_of_the_mean_size": 224.1, "mean_absolute_difference_in_changes_between_members_as_percent_of_their_mean_size": 50.9}, "HSE06 against r²SCAN+rVV10": {"on_each_member's_sign": {"agree": 3, "disagree": 0}, "on_each_pair's_order": {"agree": 2, "disagree": 0, "too_close_to_tell": 1}, "mean_difference": 5.7, "mean_absolute_difference_as_percent_of_the_mean_size": 87.7, "mean_absolute_difference_in_changes_between_members_as_percent_of_their_mean_size": 19.4}}}, {"quantity": "the polar phase's gap, in eV", "methods_and_checks": ["DFT, from structures that the learned potential PET-MAD proposed. Each semilocal functional has its own relaxations, and any other method is a single point on those of r²SCAN+rVV10. The gap counts a defect's level. The nearest checks against measurements follow. The HSE06 gap, against a film of Hf0.5Zr0.5O2: 6% too high on 1 value (mark 10%). This met our marks."], "members": [{"member": "Si", "r²SCAN+rVV10": 1.25, "r²SCAN": 1.26, "PBEsol": 0.92, "LDA": 0.87, "HSE06": 1.86}, {"member": "Ge", "r²SCAN+rVV10": 2.11, "r²SCAN": 2.09, "PBEsol": 1.81, "LDA": 1.78, "HSE06": 2.64}, {"member": "Sn", "r²SCAN+rVV10": 1.82, "r²SCAN": 1.82, "PBEsol": 1.53, "LDA": 1.51, "HSE06": 2.28}], "agreement": {"margin": 0.03, "all methods": {"on_each_member's_sign": {"agree": 3, "disagree": 0}, "on_each_pair's_order": {"agree": 3, "disagree": 0}}, "r²SCAN against r²SCAN+rVV10": {"on_each_member's_sign": {"agree": 3, "disagree": 0}, "on_each_pair's_order": {"agree": 3, "disagree": 0}, "mean_difference": -0.00333, "mean_absolute_difference_as_percent_of_the_mean_size": 0.6, "mean_absolute_difference_in_changes_between_members_as_percent_of_their_mean_size": 3.5}, "PBEsol against r²SCAN+rVV10": {"on_each_member's_sign": {"agree": 3, "disagree": 0}, "on_each_pair's_order": {"agree": 3, "disagree": 0}, "mean_difference": -0.307, "mean_absolute_difference_as_percent_of_the_mean_size": 17.8, "mean_absolute_difference_in_changes_between_members_as_percent_of_their_mean_size": 4.7}, "LDA against r²SCAN+rVV10": {"on_each_member's_sign": {"agree": 3, "disagree": 0}, "on_each_pair's_order": {"agree": 3, "disagree": 0}, "mean_difference": -0.34, "mean_absolute_difference_as_percent_of_the_mean_size": 19.7, "mean_absolute_difference_in_changes_between_members_as_percent_of_their_mean_size": 8.1}, "HSE06 against r²SCAN+rVV10": {"on_each_member's_sign": {"agree": 3, "disagree": 0}, "on_each_pair's_order": {"agree": 3, "disagree": 0}, "mean_difference": 0.533, "mean_absolute_difference_as_percent_of_the_mean_size": 30.9, "mean_absolute_difference_in_changes_between_members_as_percent_of_their_mean_size": 17.4}}}, {"quantity": "the barrier to uniform reversal by the tetragonal structure, in meV per formula unit", "methods_and_checks": ["DFT, from structures that the learned potential PET-MAD proposed. Each semilocal functional has its own relaxations, and any other method is a single point on those of r²SCAN+rVV10. A barrier is its top over the starting state, so it leaves out the larger climb from any lower structure on the way. Barriers have no measured values. The nearest checks against measurements follow, for r²SCAN+rVV10. The steepest slope of a uniform reversal's energy against its polarisation, on the route where it's least, against the coercive fields along c of (111) HfO2 films with Ce, Y or Zr: 7.7 times as large on 5 values (mark 50%). This missed our marks. Films switch by nuclei and moving walls."], "members": [{"member": "Si", "r²SCAN+rVV10": 25.1, "r²SCAN": 21.2, "PBEsol": 30.5, "LDA": 33.2, "HSE06": 20.8}, {"member": "Ge", "r²SCAN+rVV10": 33.5, "r²SCAN": 32.2, "PBEsol": 32.4, "LDA": 30.4, "HSE06": 32.1}, {"member": "Sn", "note": "No value, as the reversed state relaxed to a structure nearer to the tetragonal phase."}], "agreement": {"margin": 2.0, "all methods": {"on_each_member's_sign": {"agree": 2, "disagree": 0}, "on_each_pair's_order": {"agree": 0, "disagree": 1}}, "r²SCAN against r²SCAN+rVV10": {"on_each_member's_sign": {"agree": 2, "disagree": 0}, "on_each_pair's_order": {"agree": 1, "disagree": 0}, "mean_difference": -2.6, "mean_absolute_difference_as_percent_of_the_mean_size": 8.9, "mean_absolute_difference_in_changes_between_members_as_percent_of_their_mean_size": 31.0}, "PBEsol against r²SCAN+rVV10": {"on_each_member's_sign": {"agree": 2, "disagree": 0}, "on_each_pair's_order": {"agree": 0, "disagree": 0, "too_close_to_tell": 1}, "mean_difference": 2.15, "mean_absolute_difference_as_percent_of_the_mean_size": 11.1, "mean_absolute_difference_in_changes_between_members_as_percent_of_their_mean_size": 77.4}, "LDA against r²SCAN+rVV10": {"on_each_member's_sign": {"agree": 2, "disagree": 0}, "on_each_pair's_order": {"agree": 0, "disagree": 1}, "mean_difference": 2.5, "mean_absolute_difference_as_percent_of_the_mean_size": 19.1, "mean_absolute_difference_in_changes_between_members_as_percent_of_their_mean_size": 133.3}, "HSE06 against r²SCAN+rVV10": {"on_each_member's_sign": {"agree": 2, "disagree": 0}, "on_each_pair's_order": {"agree": 1, "disagree": 0}, "mean_difference": -2.85, "mean_absolute_difference_as_percent_of_the_mean_size": 9.7, "mean_absolute_difference_in_changes_between_members_as_percent_of_their_mean_size": 34.5}}}, {"quantity": "the barrier to uniform reversal across the cation planes, in meV per formula unit", "methods_and_checks": ["DFT, from structures that the learned potential PET-MAD proposed. Each semilocal functional has its own relaxations, and any other method is a single point on those of r²SCAN+rVV10. A barrier is its top over the starting state, so it leaves out the larger climb from any lower structure on the way. Barriers have no measured values. The nearest checks against measurements follow, for r²SCAN+rVV10. The steepest slope of a uniform reversal's energy against its polarisation, on the route where it's least, against the coercive fields along c of (111) HfO2 films with Ce, Y or Zr: 7.7 times as large on 5 values (mark 50%). This missed our marks. Films switch by nuclei and moving walls."], "members": [{"member": "Si", "r²SCAN+rVV10": 127.3, "r²SCAN": 141.8, "PBEsol": 128.1, "LDA": 119.3, "HSE06": 161.5}, {"member": "Ge", "r²SCAN+rVV10": 120.2, "r²SCAN": 134.4, "PBEsol": 124.4, "LDA": 118.0, "HSE06": 155.9}, {"member": "Sn", "r²SCAN+rVV10": 116.9, "r²SCAN": 131.4, "PBEsol": 120.6, "LDA": 114.0, "HSE06": 151.9}], "agreement": {"margin": 2.0, "all methods": {"on_each_member's_sign": {"agree": 3, "disagree": 0}, "on_each_pair's_order": {"agree": 2, "disagree": 0, "too_close_to_tell": 1}}, "r²SCAN against r²SCAN+rVV10": {"on_each_member's_sign": {"agree": 3, "disagree": 0}, "on_each_pair's_order": {"agree": 3, "disagree": 0}, "mean_difference": 14.4, "mean_absolute_difference_as_percent_of_the_mean_size": 11.9, "mean_absolute_difference_in_changes_between_members_as_percent_of_their_mean_size": 2.9}, "PBEsol against r²SCAN+rVV10": {"on_each_member's_sign": {"agree": 3, "disagree": 0}, "on_each_pair's_order": {"agree": 3, "disagree": 0}, "mean_difference": 2.9, "mean_absolute_difference_as_percent_of_the_mean_size": 2.4, "mean_absolute_difference_in_changes_between_members_as_percent_of_their_mean_size": 32.7}, "LDA against r²SCAN+rVV10": {"on_each_member's_sign": {"agree": 3, "disagree": 0}, "on_each_pair's_order": {"agree": 2, "disagree": 0, "too_close_to_tell": 1}, "mean_difference": -4.37, "mean_absolute_difference_as_percent_of_the_mean_size": 3.6, "mean_absolute_difference_in_changes_between_members_as_percent_of_their_mean_size": 55.8}, "HSE06 against r²SCAN+rVV10": {"on_each_member's_sign": {"agree": 3, "disagree": 0}, "on_each_pair's_order": {"agree": 3, "disagree": 0}, "mean_difference": 35.0, "mean_absolute_difference_as_percent_of_the_mean_size": 28.8, "mean_absolute_difference_in_changes_between_members_as_percent_of_their_mean_size": 14.4}}}, {"quantity": "the polarisation that reverses by the tetragonal structure, in μC/cm²", "methods_and_checks": ["DFT, from structures that the learned potential PET-MAD proposed. Each semilocal functional has its own relaxations, and any other method is a single point on those of r²SCAN+rVV10. The nearest checks against measurements follow, for r²SCAN+rVV10. The polarisation by the tetragonal route, against spontaneous ones inferred from Y-doped HfO2 films: 12% off on 3 values (mark 20%). This met our marks. That polarisation, against √3 times the remanent one of (111) HfO2 films with Ce, Y or Zr: 2.1 times as large on 5 values (mark 20%); the changes are 46% off; 2 of 2 go the right way. This missed our marks. A remanent value counts only the part of a film that is polar and switches."], "members": [{"member": "Si", "r²SCAN+rVV10": 49.8, "r²SCAN": 47.8, "PBEsol": 51.1, "LDA": 53.2}, {"member": "Ge", "r²SCAN+rVV10": 47.3, "r²SCAN": 45.1, "PBEsol": 48.8, "LDA": 50.6}, {"member": "Sn", "note": "No value, as the reversed state relaxed to a structure nearer to the tetragonal phase."}], "agreement": {"margin": 0.3, "all methods": {"on_each_member's_sign": {"agree": 2, "disagree": 0}, "on_each_pair's_order": {"agree": 1, "disagree": 0}}, "r²SCAN against r²SCAN+rVV10": {"on_each_member's_sign": {"agree": 2, "disagree": 0}, "on_each_pair's_order": {"agree": 1, "disagree": 0}, "mean_difference": -2.1, "mean_absolute_difference_as_percent_of_the_mean_size": 4.3, "mean_absolute_difference_in_changes_between_members_as_percent_of_their_mean_size": 8.0}, "PBEsol against r²SCAN+rVV10": {"on_each_member's_sign": {"agree": 2, "disagree": 0}, "on_each_pair's_order": {"agree": 1, "disagree": 0}, "mean_difference": 1.4, "mean_absolute_difference_as_percent_of_the_mean_size": 2.9, "mean_absolute_difference_in_changes_between_members_as_percent_of_their_mean_size": 8.0}, "LDA against r²SCAN+rVV10": {"on_each_member's_sign": {"agree": 2, "disagree": 0}, "on_each_pair's_order": {"agree": 1, "disagree": 0}, "mean_difference": 3.35, "mean_absolute_difference_as_percent_of_the_mean_size": 6.9, "mean_absolute_difference_in_changes_between_members_as_percent_of_their_mean_size": 4.0}}}, {"quantity": "the polarisation that reverses across the cation planes, in μC/cm²", "methods_and_checks": ["DFT, from structures that the learned potential PET-MAD proposed. Each semilocal functional has its own relaxations, and any other method is a single point on those of r²SCAN+rVV10. The nearest checks against measurements follow, for r²SCAN+rVV10. The polarisation by the tetragonal route, against spontaneous ones inferred from Y-doped HfO2 films: 12% off on 3 values (mark 20%). This met our marks. That polarisation, against √3 times the remanent one of (111) HfO2 films with Ce, Y or Zr: 2.1 times as large on 5 values (mark 20%); the changes are 46% off; 2 of 2 go the right way. This missed our marks. A remanent value counts only the part of a film that is polar and switches."], "members": [{"member": "Si", "r²SCAN+rVV10": 70.6, "r²SCAN": 72.1, "PBEsol": 70.3, "LDA": 70.0}, {"member": "Ge", "r²SCAN+rVV10": 68.4, "r²SCAN": 70.1, "PBEsol": 67.9, "LDA": 67.7}, {"member": "Sn", "r²SCAN+rVV10": 66.0, "r²SCAN": 67.9, "PBEsol": 65.6, "LDA": 65.3}], "agreement": {"margin": 0.3, "all methods": {"on_each_member's_sign": {"agree": 3, "disagree": 0}, "on_each_pair's_order": {"agree": 3, "disagree": 0}}, "r²SCAN against r²SCAN+rVV10": {"on_each_member's_sign": {"agree": 3, "disagree": 0}, "on_each_pair's_order": {"agree": 3, "disagree": 0}, "mean_difference": 1.7, "mean_absolute_difference_as_percent_of_the_mean_size": 2.5, "mean_absolute_difference_in_changes_between_members_as_percent_of_their_mean_size": 8.7}, "PBEsol against r²SCAN+rVV10": {"on_each_member's_sign": {"agree": 3, "disagree": 0}, "on_each_pair's_order": {"agree": 3, "disagree": 0}, "mean_difference": -0.4, "mean_absolute_difference_as_percent_of_the_mean_size": 0.6, "mean_absolute_difference_in_changes_between_members_as_percent_of_their_mean_size": 4.3}, "LDA against r²SCAN+rVV10": {"on_each_member's_sign": {"agree": 3, "disagree": 0}, "on_each_pair's_order": {"agree": 3, "disagree": 0}, "mean_difference": -0.667, "mean_absolute_difference_as_percent_of_the_mean_size": 1.0, "mean_absolute_difference_in_changes_between_members_as_percent_of_their_mean_size": 2.2}}}]}